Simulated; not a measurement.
{"formula": "As2O3", "space_group": "P2_1/c", "property": "relaxed structure and ground state", "method": {"name": "LDA", "program": "dft", "in_general": "The crystal is relaxed with density functional theory in a plane-wave PAW code, using LDA, the local density approximation, with spin. DFT starts from a learned potential's guess (PET-MAD or PET-OMat) where that lies near the starting structure, and from the starting structure too where the guess goes far. A few collinear magnetic orders are tried wherever a moment survives, and the relaxation keeps the starting symmetry unless such an order lowers it. All this is at 0 K, for perfectly ordered crystals, without zero-point energy, spin–orbit coupling, a Hubbard U or long-range dispersion forces.", "caveats": ["Its PAW files were made for PBE, and in tests two programs' LDA formation energies typically differed by 0.01 eV per atom, and by 0.02 in oxides."]}, "structure": {"cell": {"a": 4.401, "b": 12.399, "c": 6.48, "beta": 126.22}, "sites": [["As", "4e", 0.1375, 0.1458, 0.1406], ["As", "4e", 0.2766, 0.0935, 0.7272], ["O", "4e", 0.0249, 0.5932, 0.6713], ["O", "4e", 0.1244, 0.216, 0.5495], ["O", "4e", 0.34, 0.6376, 0.4576]], "relaxed_in": "LDA", "starting_structure": "a measured one from the Crystallography Open Database", "before_relaxation": {"space_group": "P2_1/c", "cell": {"a": 4.53, "b": 12.99, "c": 6.698, "beta": 128.56}, "sites": [["As", "4e", 0.1459, 0.1496, 0.1416], ["As", "4e", 0.2846, 0.1017, 0.7423], ["O", "4e", 0.01, 0.6025, 0.6613], ["O", "4e", 0.1271, 0.219, 0.5647], ["O", "4e", 0.3156, 0.6381, 0.4608]]}}, "values": {"volume_Å3_per_atom": 14.26, "density_g_per_cm3": 4.61, "formation_energy_eV_per_atom": -1.416, "band_gap_eV": 3.66, "least_direct_gap_eV": 3.73, "magnetic_order": "none"}, "measured": ["Measured at an unlisted temperature: a = 4.530 Å, b = 12.990 Å, c = 6.698 Å and β = 128.56° (Pertlik, Monatshefte für Chemie - Chemical Monthly, 1978; COD 9009693). The relaxed volume is 7.4% smaller. In the measured cell, the relaxed fractional coordinates put every atom within 0.14 Å of its measured place."], "notes_on_the_results": {"notes": ["Relaxed As₂O₃: space group P2_1/c, 20 atoms in the primitive cell, 14.26 Å³ per atom, 4.61 g/cm³", "Neighbours: As1 has 3 O (2 at 1.80 and 1 at 1.82 Å) [AsO₃ trigonal pyramid]. As2 has 3 O (1 at 1.78 and 2 at 1.80 Å) [AsO₃ trigonal pyramid]. O1 has 2 As at 1.80 and 1.82 Å (121° apart). O2 has 2 As at 1.78 and 1.80 Å (132° apart). O3 has 2 As at 1.80 Å (122° apart).", "The strongest bonds, judged by their lengths, form layers, and the shortest contact between those is As–O at 3.03 Å.", "Formation energy: −1.416 eV per atom, from grey As (space group R-3m) and O₂ molecules.", "Magnetism: no moments survive from a start with parallel spins.", "Band gap (LDA): 3.66 eV, indirect, from a point near k = (0.11, 0, 0) to a point near k = (0.38, 0, −0.61). The least direct gap is 3.73 eV, at a point near k = (0.37, 0, −0.6). Here k is in the reciprocal axes of the conventional cell."]}, "run_times": {"this_calculation": ["LDA single point (20 atoms, 30 k-points, spin-polarised): 58 s on 4 vCPUs (Intel Xeon).", "LDA relaxation (20 atoms, 30 k-points, 15 steps): 1.7 min on 4 vCPUs (AMD EPYC).", "LDA relaxation (20 atoms, 120 k-points, 2 steps): 16 s on 16 vCPUs (Intel Xeon).", "LDA single point with band energies (20 atoms, 30 k-points, bands at 95 k-points): 7 s on 16 vCPUs (AMD EPYC).", "LDA single point with band energies (20 atoms, 30 k-points, bands at 21 k-points): 12 s on 4 vCPUs (AMD EPYC).", "Together these used 17 vCPU-minutes."]}}